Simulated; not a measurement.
{"formula": "BaPtO3", "space_group": "P6_3cm", "property": "refractive index and optical absorption", "method": {"name": "r²SCAN by independent particles, moved to HSE06's gap, without excitons, local fields, phonons or spin–orbit coupling", "program": "dft", "known_error": "In our tests on 54 crystals with direct gaps over 1.2 eV, it missed the refractive index measured below the gap by 3% on average, while Abbe numbers were about a quarter too high, and absorption near the edge was often only half the measured."}, "notes": ["If p, d or f levels of Pt form a band edge, spin–orbit coupling mixes them, which can brighten a weak or forbidden transition, though not one that parity forbids, and can shrink the spread between polarisations.", "If this gap lies between the filled and the empty d levels of Pt, excitations within that shell can absorb light far below it.", "The onsets share the error of HSE06's gap. We have no test on such crystals, and in our tests on nine compounds of Pd, Pt or Ir without moments, none an oxide, fluoride or chloride, HSE06 missed the measured gap by 0.3 eV on average, either way.", "The remaining notes are on the crystal's structure and ground state.", "In our tests on compounds of Rh, Ir, Pd, Pt or Au with oxygen or a halogen, the gap in r²SCAN was typically 30 to 50% narrower than HSE06's, which may itself be too wide.", "With spin–orbit coupling a gap in r²SCAN is usually too narrow, so it needn't be nearer the real one than the gap without."], "caution": "Some of these results are doubtful; see the notes after them.", "values": {"refractive_index_at_long_wavelengths": 2.18, "electronic_permittivity": 4.76, "refractive_index_at_589_nm": 2.25, "refractive_index_at_589_nm_by_polarisation": {"across c": 2.14, "along c": 2.46}, "birefringence_at_long_wavelengths": 0.285, "birefringence_at_589_nm": 0.316, "abbe_number": 24, "onset_of_direct_absorption_at_1_per_μm_eV": 4.04, "onset_above_band_gap_eV": 0.34, "onset_of_direct_absorption_at_10_per_μm_eV": 4.52, "direct_absorption_at_589_nm_per_μm": 0, "efficiency_of_an_ideal_solar_cell_0.5_μm_thick_by_direct_absorption_percent": 0.1}, "structure": {"cell": {"a": 9.802, "c": 5.587}, "sites": [["Ba", "6c", 0.3342, 0, 0], ["Pt", "2a", 0, 0, 0.1217], ["Pt", "4b", "1/3", "2/3", 0.3719], ["O", "6c", 0.1513, 0, 0.3702], ["O", "12d", 0.1827, 0.5154, 0.6234]], "relaxed_in": "r²SCAN", "starting_structure": "a guess, made by putting other elements into another crystal's structure, and relaxing or resizing it with learned potentials"}, "ground_state": {"method": "r²SCAN", "program": "dft", "energy_above_hull_meV_per_atom": 0, "magnetic_order": "none"}, "notes_on_the_results": {"notes": ["Every transition is moved up by 1.37 eV, which makes the least direct gap 3.76 eV, as in HSE06. The band gap in HSE06 is 3.70 eV, and without phonons nothing is absorbed between the two.", "The transition across r²SCAN's least direct gap, at M, is forbidden or nearly so: its Kane energy 2|p|²/m is under 0.01 eV. The first transition at that point whose mean Kane energy is 1 eV or more lies 2.10 eV higher.", "Some polarisation reaches 1 per μm at 3.87 eV, and at 4.26 eV all of them do, a spread of 0.40 eV. By axis, it is first reached at 4.26 eV across c and 3.87 eV along c. In between, the strongest absorption falls back to 1.8 per μm, at 4.11 eV.", "Up to 11 eV, the mean ε₂, smoothed by 0.1 eV, has peaks of 2.4 at 4.9 eV, 14 at 6.1 eV and 5.1 at 9.0 eV.", "Spin–orbit coupling, which is left out, narrows the least direct gap by 0.16 eV, and may move the onsets by as much.", "The remaining notes are on the crystal's structure and ground state.", "The ground state's band edges weren't searched for again with spin–orbit coupling, so its gap with that may be too wide."]}, "run_times": {"this_property": ["HSE06 single point with band energies (30 atoms, 36 k-points, bands at 3 k-points): 89 s on 16 vCPUs (AMD EPYC).", "r²SCAN single point with independent-particle optics (30 atoms, 45 k-points, 294 bands, k·p interpolation between the k-points): 3.3 min on 4 vCPUs (Intel Xeon).", "r²SCAN single point with independent-particle optics (30 atoms, 45 k-points, 1 k-point for the optics, 104 empty bands): 71 s on 4 vCPUs (Intel Xeon).", "Together these used 42 vCPU-minutes."]}}